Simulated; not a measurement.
{"material": "amorphous B₃₇Si₃₇Al₂₆ oxide", "nominal_atomic_percent": {"Al": 9.68, "B": 13.78, "O": 62.76, "Si": 13.78}, "how_its_cells_were_made": "The learned potential PET-MAD-S 1.6 cooled 6 melts of about 102 atoms (starting temperature 4100 to 4400 K) at 110 to 120 K/ps, with its pressure corrected to DFT's, to 45% of their starting temperature, and then to 300 K in a few ps. VASP, in r²SCAN+rVV10 without spin, then relaxed each glass's atoms and volume at 0 K. Springs kept the hot anions from pairing. So fast a quench leaves more disorder than a real glass has, and the composition may really crystallise or unmix.", "caution": "Some of these results are doubtful; see the notes after them.", "cells": 6, "density": {"method": "The volume that VASP's r²SCAN+rVV10 gave after the learned potential's quench.", "known_error": "It was 4% from the measured density (root mean square) in 45 oxide glasses and dense films.", "g_per_cm3": 2.19}, "thermal_conductivity": {"method": "Calculated by the harmonic theory of Allen and Feldman, in r²SCAN+rVV10 without spin, by our plane-wave PAW DFT code. That relaxed each cell's atoms again at its volume, to 0.003 eV/Å, and found its force constants by perturbation theory, at 500 eV and Γ. They were interpolated to 4×4×4 wavevectors, with the long-ranged forces of the Born charges. A mode's diffusivity sums its couplings to the others by the heat flux, and we gave that sum's delta function a Gaussian's standard deviation of 1.6 to 1.7 meV, which is four spacings of the lower half of the modes. The modes have Bose–Einstein statistics, and the structure is frozen at every temperature. Anharmonicity, the long free paths of sound waves, any electrons' heat and a film's interfaces are left out.", "known_error": "It usually reads low, and it failed its check on films. For about 55 bulk oxide glasses at room temperature, it gave a median 0.8 of the measured value, and 0.65 to 1.1 for eight in ten. About a quarter of those were measured as diffusivities, which we multiplied by our own heat capacities. For 19 oxide and nitride films the median was 0.8 too, but that range was 0.5 to 1.6, and it predicted the changes between one laboratory's films no better than assuming none. In–Zn and In–Ga–Zn oxides read 0.45 to 0.75, and no oxide of Hf or Zr could be checked. Other temperatures are nearly unchecked, and the cold values can be much lower still, as Si₃N₄'s was at 100 K.", "numerical_tests": "In tests on three to fourteen oxide cells each, other k-points, a higher cutoff or HSE06 moved the value at 300 K by under 2%. Twice the atoms moved Al₂O₃'s by 2%, and SiO₂'s by −1 ± 8%. VASP's force constants, with our own sum, agreed within 3% in two cells.", "at_300_k_w_per_m_k": 0.743, "its_standard_error_over_the_cells": 0.02, "by_cell_at_300_k_w_per_m_k": {"1": 0.785, "2": 0.691, "3": 0.765, "4": 0.732, "5": 0.702, "6": 0.782}, "thermal_diffusivity_at_300_k_mm2_per_s": 0.426, "by_temperature_w_per_m_k": {"100 K": 0.367, "150 K": 0.507, "200 K": 0.609, "250 K": 0.685, "300 K": 0.743, "400 K": 0.824, "500 K": 0.877, "600 K": 0.912}}, "minimum_thermal_conductivity": {"method": "Cahill and Pohl's formula, for comparison, with the speeds of sound from Voigt's averages of VASP's r²SCAN+rVV10 elastic constants. For those a learned potential proposed how the ions follow a strain.", "known_error": "For about 75 oxides and nitrides, the value at 300 K was a median 1.0 times the measured one, and 0.7 to 1.6 for eight in ten. Such cells' Young's moduli average about a fifth under the measured ones, so the speeds are probably a tenth low.", "longitudinal_and_transverse_speeds_km_per_s": [5.23, 3.16], "at_300_k_w_per_m_k": 1.0, "at_high_temperature_w_per_m_k": 1.1}, "thermodynamics": {"method": "Our harmonic sums over the same r²SCAN+rVV10 modes of our DFT code, at constant volume.", "known_error": "They weren't checked against measurements. They leave out anharmonicity, expansion, the glass transition and the configurational entropy.", "heat_capacity_j_per_g_k": {"100 K": 0.291, "150 K": 0.447, "200 K": 0.582, "250 K": 0.698, "300 K": 0.796, "400 K": 0.949, "500 K": 1.06, "600 K": 1.13}, "vibrational_entropy_at_300_k_j_per_k_and_mole_of_atoms": 14.0, "zero_point_energy_mev_per_atom": 110.0}, "vibrations": {"method": "Our sums over the same harmonic r²SCAN+rVV10 modes and Allen–Feldman diffusivities of our DFT code, with the cells pooled. A participation ratio is 1 where all atoms share a mode's energy equally.", "known_error": "They weren't checked against measurements. In four cells of various glasses, VASP's wavenumbers agreed within about 5 cm⁻¹ (root mean square). So small a cell describes the lowest band poorly, and overstates a localised mode's participation ratio.", "columns": ["per cent of the modes", "their mean diffusivity in mm²/s", "per cent of the conductivity at 300 K", "their mean participation ratio at Γ", "per cent of the infrared intensity at Γ, by the Born charges of every cell"], "by_wavenumber_per_cm": {"0 to 100": [6.5, 0.751, 19.8, 0.42, 0.1], "100 to 200": [11.5, 0.568, 25.6, 0.43, 0.4], "200 to 300": [11.4, 0.467, 19.2, 0.42, 1.6], "300 to 400": [11.0, 0.387, 13.8, 0.42, 3.3], "400 to 500": [9.0, 0.319, 8.1, 0.4, 5.3], "500 to 600": [7.1, 0.265, 4.4, 0.35, 4.7], "600 to 700": [8.4, 0.243, 3.9, 0.26, 5.4], "700 to 800": [6.7, 0.243, 2.5, 0.29, 6.1], "800 to 900": [5.5, 0.152, 1.0, 0.19, 7.5], "900 to 1000": [3.2, 0.082, 0.2, 0.11, 5.0], "1000 to 1100": [5.2, 0.119, 0.4, 0.12, 13.9], "1100 to 1200": [5.4, 0.174, 0.5, 0.14, 14.0], "1200 to 1300": [2.9, 0.167, 0.2, 0.1, 9.2], "1300 to 1400": [2.3, 0.168, 0.1, 0.09, 9.6], "1400 to 1500": [2.9, 0.237, 0.1, 0.09, 10.7], "1500 to 1600": [0.9, 0.108, 0.0, 0.04, 2.6], "1600 to 1700": [0.1, 0.065, 0.0, 0.03, 0.1], "2000 to 2100": [0.1, 0.027, 0.0, 0.02, 0.7]}}, "dielectric_response": {"method": "Perturbation theory in r²SCAN+rVV10 by our DFT code, on a shifted 2×2×2 mesh, with the ions' part from the harmonic modes at Γ. One soft mode can dominate that part in a cell, so these are medians over every cell.", "known_error": "These weren't themselves checked against measurements. In 356 oxide cells both constants were a median 2% above those of a method in VASP, whose static constant erred by about 25% against measured oxides. That one was 1.6 to 1.8 times too high for five of nine films with much La or Zr, and only 0.4 to 0.6 of the four highest measured constants, those of Nb₂O₅, SrTa₂O₆, LaLuO₃ and a bismuth borate.", "electronic_dielectric_constant": 2.22, "static_dielectric_constant": 4.23, "mean_born_charges_e": {"Al": 2.68, "B": 2.19, "O": -1.6, "Si": 3.19}}, "notes_on_the_results": {"caution": ["In these cells, as last relaxed in r²SCAN+rVV10 by our DFT code, boron has only two neighbours within 2 Å at 2 of 84 sites. The learned potential's fast quench often leaves such atoms, which a real glass needn't have. In r²SCAN+rVV10, cells with them typically have a harmonic mode at 1,800 to 2,100 cm⁻¹, which cells without them lack."]}, "run_times": ["r²SCAN+rVV10 relaxation, perturbation theory with a field and Allen–Feldman sums in our DFT code, 6 runs (102 atoms): 369 to 454 s each on 16 vCPUs (AMD EPYC)."]}